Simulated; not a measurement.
{"material": "amorphous Ta₀.₆Al₀.₄O₂.₁ on Si", "family": "amorphous insulators on silicon, germanium and other cubic channels", "design": {"channel": "Si", "host": "Ta", "guest": "Al", "share": 0.4, "nitrogen": 0}, "what": "one cell of amorphous Ta₀.₆Al₀.₄O₂.₁", "formula": "Al14Ta20O71", "method": "Quenched from the melt with the learned potential PET-MAD, which also gave the vibrations, and relaxed with its cell in r²SCAN (our DFT code). The gap with vibrations is from one snapshot, so its difference from the gap at rest is noisy. A gap is at Γ. It passes over one filled level for every 20 anions, and up to as many empty ones that are spread over fewer than ten atoms. The optical permittivity is from r²SCAN in VASP.", "check_against_measurements": {"summary": "This method failed its check, against internal photoemission from one group on 12 channels and photoemission from seven groups on silicon. Between channels, a change in the insulator's conduction edge over the channel's valence edge was 0.68 eV off (root mean square), where 0.5 was allowed and predicting no change gives 0.70. A change of insulator was 0.69 eV off for electrons, against 0.64, and 0.87 for holes, against 0.92. Without silica, both were about twice as far off as predicting no change. Against internal photoemission, the conduction edges of insulators other than silica lay 0.5 eV too low on silicon, on average, and 0.5 eV too high on germanium. Barriers for holes were 0.7 eV too high on average, and Al₂O₃'s and HfO₂'s on silicon 0.9 to 2.3 eV too high. Nine of the alloy channels weren't compared, SiGe among them. The channel's gap, which the barrier for electrons subtracts, is unchecked, as are the density, the permittivity and the bonds.", "properties": {}}, "caveats": ["By our own rule, a cell is partly crystallised if its cations' strongest Bragg peak is over half a perfect crystal's. Glassy ones have 0.15 to 0.4 of it, and some lie between.", "The hybrid's gaps of these glasses can miss those of real films by about 2 eV either way. Silica's is 9.9 eV against a measured 8.9 (Afanas'ev and Stesmans, 2000)."], "quench_ps": 14.4, "partly_crystallised": false, "density_g_cm3": 5.855, "optical_permittivity_zz": 3.465, "gap_ev": {"r2scan": 4.197, "hse06": 5.305, "dielectric_dependent_pbe0": 6.444, "dielectric_dependent_pbe0_with_vibrations": 6.069}, "cations": {"Al": {"anions_around": 4.429, "median_bond_angstrom": 1.799}, "Ta": {"anions_around": 5.8, "median_bond_angstrom": 1.974}}, "largest_force_left_ev_angstrom": 0.027, "structure_from_learned_potential": {"lattice_angstrom": [[11.45, 0.0, 0.0], [0.0, 11.45, 0.0], [0.0, 0.0, 11.45]], "sites_fractional": [["Al", 0.1106, 0.356, 0.192], ["O", 0.5353, 0.2162, 0.5137], ["O", 0.3276, 0.379, 0.9163], ["Al", 0.1207, 0.8683, 0.7078], ["O", 0.6292, 0.9208, 0.068], ["O", 0.3055, 0.7422, 0.3067], ["O", 0.3953, 0.006, 0.9306], ["O", 0.5322, 0.8455, 0.8095], ["O", 0.8854, 0.9853, 0.0352], ["O", 0.3808, 0.8948, 0.4621], ["O", 0.9282, 0.557, 0.0704], ["O", 0.1656, 0.1547, 0.4642], ["O", 0.4774, 0.5082, 0.7796], ["O", 0.9447, 0.2668, 0.4682], ["Ta", 0.1588, 0.8223, 0.2512], ["Al", 0.3049, 0.7158, 0.0575], ["O", 0.2338, 0.5276, 0.736], ["O", 0.6418, 0.3848, 0.2941], ["Al", 0.5925, 0.1316, 0.3986], ["Ta", 0.3282, 0.4196, 0.0686], ["O", 0.3535, 0.3008, 0.69], ["Al", 0.7805, 0.5417, 0.5753], ["Ta", 0.5997, 0.8019, 0.9593], ["O", 0.474, 0.602, 0.317], ["O", 0.5623, 0.1748, 0.2525], ["O", 0.5892, 0.3067, 0.7365], ["O", 0.7552, 0.9705, 0.6002], ["Ta", 0.8908, 0.8746, 0.8992], ["O", 0.8708, 0.5779, 0.4441], ["O", 0.3869, 0.6998, 0.6947], ["O", 0.8088, 0.7656, 0.0918], ["O", 0.6414, 0.1979, 0.9915], ["Ta", 0.4534, 0.7828, 0.355], ["Al", 0.6241, 0.9134, 0.2319], ["O", 0.9956, 0.7603, 0.9581], ["Ta", 0.4091, 0.9536, 0.7833], ["O", 0.7597, 0.4354, 0.8381], ["O", 0.2587, 0.3085, 0.1896], ["O", 0.1179, 0.7125, 0.7032], ["Ta", 0.027, 0.5666, 0.4037], ["Al", 0.7238, 0.6761, 0.3732], ["O", 0.3602, 0.0922, 0.1391], ["Al", 0.6192, 0.4533, 0.7764], ["Ta", 0.7887, 0.1362, 0.9967], ["Ta", 0.0538, 0.546, 0.6997], ["Ta", 0.3904, 0.2064, 0.2475], ["O", 0.4534, 0.4943, 0.5409], ["Ta", 0.5091, 0.6238, 0.6218], ["O", 0.9988, 0.3766, 0.7224], ["O", 0.7054, 0.4374, 0.0744], ["Ta", 0.4817, 0.2065, 0.6641], ["Ta", 0.0267, 0.1575, 0.3857], ["Al", 0.7184, 0.0558, 0.7198], ["Ta", 0.782, 0.9591, 0.4401], ["O", 0.7859, 0.3867, 0.6009], ["O", 0.7742, 0.9548, 0.2524], ["O", 0.6134, 0.9787, 0.3897], ["O", 0.7406, 0.153, 0.4358], ["O", 0.662, 0.5766, 0.6848], ["O", 0.8803, 0.2374, 0.9073], ["O", 0.364, 0.0595, 0.6489], ["O", 0.4148, 0.3562, 0.3452], ["O", 0.2292, 0.6747, 0.9267], ["O", 0.1006, 0.5134, 0.5366], ["O", 0.9026, 0.5891, 0.6651], ["O", 0.6326, 0.647, 0.9995], ["O", 0.2642, 0.8682, 0.7792], ["O", 0.5238, 0.7383, 0.5075], ["Ta", 0.7704, 0.5996, 0.0933], ["O", 0.7538, 0.7994, 0.8635], ["O", 0.0434, 0.5412, 0.8651], ["O", 0.7793, 0.0266, 0.8569], ["O", 0.7903, 0.2093, 0.1484], ["O", 0.3745, 0.119, 0.3832], ["O", 0.012, 0.8709, 0.2043], ["O", 0.0459, 0.2226, 0.2365], ["O", 0.7603, 0.5942, 0.2486], ["O", 0.7964, 0.7985, 0.4352], ["O", 0.1582, 0.9426, 0.5825], ["O", 0.6199, 0.7676, 0.2925], ["O", 0.1897, 0.9551, 0.3445], ["O", 0.3673, 0.5724, 0.0873], ["O", 0.8034, 0.1859, 0.6776], ["Al", 0.3872, 0.9472, 0.0887], ["Ta", 0.2701, 0.0117, 0.4861], ["O", 0.2568, 0.8641, 0.1122], ["O", 0.0821, 0.7123, 0.3638], ["O", 0.1498, 0.4496, 0.0703], ["O", 0.99, 0.9133, 0.7763], ["Al", 0.258, 0.6821, 0.774], ["O", 0.5627, 0.0698, 0.7381], ["Ta", 0.8539, 0.3273, 0.7656], ["Al", 0.8716, 0.8886, 0.1588], ["Ta", 0.5229, 0.4687, 0.3847], ["Al", 0.3438, 0.4292, 0.7721], ["O", 0.4398, 0.7948, 0.0196], ["O", 0.1599, 0.6778, 0.136], ["O", 0.4654, 0.9044, 0.2278], ["O", 0.0544, 0.4567, 0.2902], ["Al", 0.8059, 0.2505, 0.5302], ["O", 0.6609, 0.5642, 0.4666], ["O", 0.4711, 0.3311, 0.1168], ["Ta", 0.6459, 0.305, 0.1463], ["Ta", 0.0717, 0.6143, 0.0079], ["O", 0.9385, 0.0206, 0.4133]]}, "structure_after_r2scan": {"lattice_angstrom": [[11.439, -0.147, 0.229], [-0.147, 10.926, 0.142], [0.229, 0.142, 11.655]], "sites_fractional": [["Al", 0.1069, 0.3417, 0.1939], ["O", 0.5382, 0.251, 0.5102], ["O", 0.3348, 0.3812, 0.9206], ["Al", 0.1117, 0.8819, 0.7141], ["O", 0.6403, 0.9564, 0.0702], ["O", 0.3082, 0.74, 0.2869], ["O", 0.4057, 0.0017, 0.9114], ["O", 0.5533, 0.8405, 0.8073], ["O", 0.8888, 0.0001, 0.0267], ["O", 0.3591, 0.8736, 0.4617], ["O", 0.9288, 0.5573, 0.0653], ["O", 0.1868, 0.1655, 0.4465], ["O", 0.4808, 0.526, 0.784], ["O", 0.9525, 0.2431, 0.4706], ["Ta", 0.1598, 0.8292, 0.2448], ["Al", 0.3107, 0.7212, 0.0569], ["O", 0.244, 0.5391, 0.7325], ["O", 0.6304, 0.3887, 0.2936], ["Al", 0.5749, 0.1289, 0.4057], ["Ta", 0.3266, 0.4163, 0.0715], ["O", 0.3547, 0.3011, 0.7007], ["Al", 0.7862, 0.5408, 0.5656], ["Ta", 0.6185, 0.8246, 0.9539], ["O", 0.4742, 0.5971, 0.3349], ["O", 0.562, 0.1701, 0.2554], ["O", 0.5898, 0.313, 0.7377], ["O", 0.7437, 0.944, 0.6034], ["Ta", 0.8983, 0.8673, 0.9116], ["O", 0.8864, 0.5521, 0.4419], ["O", 0.3938, 0.7446, 0.703], ["O", 0.8232, 0.7852, 0.0826], ["O", 0.6123, 0.2073, 0.0027], ["Ta", 0.4488, 0.7832, 0.3468], ["Al", 0.6248, 0.9281, 0.2321], ["O", 0.0161, 0.7621, 0.9539], ["Ta", 0.4135, 0.9364, 0.7701], ["O", 0.7585, 0.4434, 0.8326], ["O", 0.2542, 0.2988, 0.195], ["O", 0.1145, 0.7196, 0.7065], ["Ta", 0.0414, 0.5573, 0.4068], ["Al", 0.7025, 0.6713, 0.3618], ["O", 0.3661, 0.099, 0.1342], ["Al", 0.6216, 0.4665, 0.776], ["Ta", 0.7471, 0.1171, 0.9993], ["Ta", 0.0551, 0.5439, 0.6988], ["Ta", 0.3883, 0.2038, 0.2532], ["O", 0.4499, 0.5068, 0.5571], ["Ta", 0.5117, 0.642, 0.6281], ["O", 0.9946, 0.367, 0.7277], ["O", 0.7037, 0.4458, 0.0719], ["Ta", 0.4844, 0.2144, 0.6608], ["Ta", 0.0393, 0.1344, 0.3871], ["Al", 0.7117, 0.0327, 0.7209], ["Ta", 0.7718, 0.9484, 0.4444], ["O", 0.7881, 0.3782, 0.6003], ["O", 0.7765, 0.9609, 0.2567], ["O", 0.6036, 0.9679, 0.3921], ["O", 0.7275, 0.1435, 0.4455], ["O", 0.6663, 0.5879, 0.6723], ["O", 0.8413, 0.2156, 0.8957], ["O", 0.3693, 0.0536, 0.6366], ["O", 0.3985, 0.3509, 0.3551], ["O", 0.2422, 0.6743, 0.9275], ["O", 0.1133, 0.5129, 0.5414], ["O", 0.9085, 0.5878, 0.6577], ["O", 0.6346, 0.6664, 0.0142], ["O", 0.2493, 0.8806, 0.7842], ["O", 0.5313, 0.7435, 0.5007], ["Ta", 0.7741, 0.6084, 0.0926], ["O", 0.7728, 0.7719, 0.8685], ["O", 0.0525, 0.5357, 0.8635], ["O", 0.7329, 0.9943, 0.8678], ["O", 0.7752, 0.2029, 0.139], ["O", 0.4054, 0.1069, 0.3939], ["O", 0.0197, 0.8896, 0.1976], ["O", 0.0369, 0.2023, 0.2394], ["O", 0.7715, 0.6004, 0.2458], ["O", 0.7838, 0.7808, 0.4333], ["O", 0.1482, 0.9579, 0.5854], ["O", 0.6149, 0.7678, 0.2766], ["O", 0.1847, 0.9661, 0.3444], ["O", 0.3673, 0.5742, 0.0947], ["O", 0.7982, 0.1675, 0.677], ["Al", 0.398, 0.9545, 0.0787], ["Ta", 0.2731, 0.0131, 0.4895], ["O", 0.2627, 0.8734, 0.1053], ["O", 0.0837, 0.7167, 0.3596], ["O", 0.148, 0.4382, 0.07], ["O", 0.9831, 0.93, 0.7824], ["Al", 0.2555, 0.6979, 0.775], ["O", 0.5584, 0.0645, 0.7218], ["Ta", 0.842, 0.3211, 0.7619], ["Al", 0.8799, 0.9107, 0.1584], ["Ta", 0.5165, 0.4544, 0.4025], ["Al", 0.3473, 0.4371, 0.7779], ["O", 0.4548, 0.8069, 0.0207], ["O", 0.1566, 0.6795, 0.1327], ["O", 0.4664, 0.913, 0.2244], ["O", 0.0689, 0.4459, 0.2952], ["Al", 0.81, 0.2365, 0.5319], ["O", 0.6656, 0.5489, 0.4617], ["O", 0.4643, 0.3334, 0.1321], ["Ta", 0.6406, 0.3069, 0.1484], ["Ta", 0.0804, 0.6066, 0.0053], ["O", 0.9342, 0.0001, 0.4237]]}, "run_times": ["r²SCAN and HSE06 on the channel's crystal in our DFT code (8 atoms): 26 s on 16 vCPUs (Intel Xeon).", "melt, quench and vibrations of the glass with PET-MAD, 6 runs (105 atoms): 1,544 to 1,998 s each on 4 vCPUs (AMD EPYC, Intel Xeon).", "r²SCAN relaxation of the glass in our DFT code, 6 runs (105 atoms): 143 to 488 s each on 16 vCPUs (AMD EPYC).", "levels of the glass in our DFT code, once with HSE06 and twice with dielectric-dependent PBE0, 6 runs (105 atoms): 181 to 343 s each on 16 vCPUs (AMD EPYC).", "melt and quench of the insulator on the channel with PET-MAD, 10 runs (222 atoms): 1,376 to 5,538 s each on 16 vCPUs (AMD EPYC).", "r²SCAN relaxation of the stack in our DFT code, 10 runs (222 atoms): 93 to 482 s each on 16 vCPUs (AMD EPYC, Intel Xeon)."]}